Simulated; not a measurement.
{"formula": "BaZnIn", "space_group": "P-6m2", "property": "optical response and colour of a metal", "method": {"name": "r²SCAN", "program": "dft", "known_error": "In our tests on 21 metals, its reflectance near 633 nm missed the measured one by 4 percentage points in the median, but by 19 to 28 in copper, TiN and AuAl₂, and in an earlier test by 38 in VN."}, "notes": ["The spectrum is that of independent particles, without local fields or spin–orbit coupling. The free electrons' damping isn't calculated, but taken as 0.1 eV. The transitions between bands are smeared by 0.1 eV, and their lifetimes, which would smooth peaks and dips, are left out.", "A reflectance is a flat surface's at normal incidence, and the colour is that of its mirror reflection in daylight. They and ε are means over polarisations. The film is free-standing and has that mean ε, and the sunlight is AM1.5G. The sphere is far smaller than the wavelength, and a value for a range is a mean over photon energy. The dip is the lowest clear local minimum from 390 to 750 nm, and its place is only rough.", "The lowest plasmon is taken as the first energy at which ε₁ rises through zero with an ε₂ under 2, or under 5 if that zero is sharp. The strongest peak of energy loss can lie far higher. Over 8 eV ε₁ often grazes zero, so the plasmon can be many eV wide, and another zero could have counted. Its energy hasn't been tested against measurement."], "values": {"unscreened_plasma_energy_of_free_electrons_eV": 3.42, "least_unscreened_plasma_energy_over_polarisations_eV": 2.57, "polarisation_of_plasmon_and_onset": "along c", "lowest_plasmon_eV": 9.52, "interband_onset_eV": null, "reflectance_percent": {"450 nm": 37, "550 nm": 39, "633 nm": 50, "650 nm": 54}, "permittivity_at_633_nm": {"ε1": -4.5, "ε2": 7.8}, "dip_in_reflectance": {"wavelength_nm": 490, "reflectance_percent": 35}, "interband_ε2": {"0.5 eV": 24, "0.75 eV": 48, "1 eV": 29, "1.25 eV": 24, "1.5 eV": 23, "2 eV": 7.5, "3 eV": 12, "5 eV": 4.2}, "plasmonic_quality_−ε1/ε2_at_633_nm": 0.57, "colour_CIELAB": {"L*": 69, "a*": 8, "b*": 3, "C*": 9}, "sunlight_absorbed_by_an_opaque_piece_percent": 45, "daylight_through_a_10_nm_film_percent": 47, "width_of_hyperbolic_range_eV": 0.13, "absorption_of_a_small_sphere_in_water_um2_per_um3": {"400 to 700 nm": 22, "700 to 1350 nm": 8.6}, "mean_interband_ε2_from_800_to_2500_nm": 31}, "structure": {"cell": {"a": 4.96, "c": 4.401}, "sites": [["Ba", "1a", 0, 0, 0], ["Zn", "1d", "1/3", "2/3", 0.5], ["In", "1f", "2/3", "1/3", 0.5]], "relaxed_in": "r²SCAN", "starting_structure": "a calculated one from the Alexandria database"}, "ground_state": {"method": "r²SCAN", "program": "dft", "energy_above_hull_meV_per_atom": 65, "magnetic_order": "none"}, "notes_on_the_results": {"notes": ["The free electrons' plasma energy is 3.42 eV (2.6 across c and 4.7 along c). The plasmon is given for light polarised along c, where the crystal conducts best. That polarisation's ε₁ first rises through zero at 1.97 eV, but with an ε₂ of 4.5 that is too damped to count as a plasmon. With such a loss a zero counts only if its width is under a fifth of its energy, and this one's width is 0.79 eV. The lowest zero that is sharp, or has little loss, is the plasmon at 9.52 eV.", "Up to 8 eV, the mean ε₂ of the transitions between bands has local peaks of 48 at 0.8 eV and 13 at 3.0 eV. For light polarised along c, the ε₂ of the transitions between bands is already over 1 at 0.3 eV, the lowest energy that is looked at, so no onset is given. A clear window, in which it stays under 1 just above the plasmon, is looked for only where the plasmon lies under 5 eV.", "At 633 nm, by axis, ε is −6.6 + 9.4i across c and −0.07 + 4.5i along c. Depending on the polarisation, it reflects 60% across c and 30% along c, a contrast of 30 points.", "Between 0.5 and 5 eV, a small sphere of it in water absorbs with its most prominent peak at 2.24 eV, where its cross-section for each volume is 24 μm² per μm³ and ε is −1.7 + 9.1i for the polarisation that absorbs most. By 5 eV that cross-section has risen further, to 112. The sphere's plasmon needs ε₁ near −3.5 and a small ε₂.", "From 0.41 eV to 0.54 eV the crystal is hyperbolic: ε₁ is negative for one polarisation and positive for another, and in both larger in size than ε₂. The loss matters least at 0.48 eV, where ε is 39 + 32i across c and −77 + 31i along c. Its lower end is set by the positive ε₁, and just beyond it ε is 23 + 25i across c. Its upper end is set by the positive ε₁, and just beyond it ε is 43 + 43i across c.", "The remaining notes are on the crystal's structure and ground state.", "Another structure of this formula, one from Alexandria in space group C2/m, lies 10 meV per atom below the crystal."]}, "run_times": {"this_property": ["r²SCAN single point with independent-particle optics (3 atoms, 810 k-points, 49 bands, k·p interpolation between the k-points): 56 s on 4 vCPUs (Intel Xeon)."]}}